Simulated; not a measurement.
{"formula": "Mg2NiSn", "space_group": "P6_3/mmc", "property": "band gap", "method": {"name": "HSE06, without phonons or spin–orbit coupling", "program": "dft", "known_error": "In our tests HSE06 closed several narrow gaps, of up to 0.3 eV, and an optical one of 0.75 eV. A zero can also be false where the real crystal has a lower symmetry."}, "values": {"band_gap_eV": 0.0, "band_gap_with_spin_orbit_eV": null}, "structure": {"cell": {"a": 4.455, "c": 8.44}, "sites": [["Mg", "4f", "1/3", "2/3", 0.5765], ["Ni", "2c", "1/3", "2/3", 0.25], ["Sn", "2b", 0, 0, 0.25]], "relaxed_in": "r²SCAN", "starting_structure": "a calculated one from the Alexandria database"}, "ground_state": {"method": "r²SCAN", "program": "dft", "energy_above_hull_meV_per_atom": 31, "band_gap_eV": 0.0, "band_gap_with_spin_orbit_eV": 0.0, "magnetic_order": "none"}, "notes_on_the_results": {"notes": ["HSE06 with spin–orbit coupling wasn't run, since so plain a metal would have no gap with it either."]}, "run_times": {"this_property": ["HSE06 single point with band energies (8 atoms, 144 k-points, bands at 4 k-points): 30 s on 16 vCPUs (AMD EPYC)."]}}